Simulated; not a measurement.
{"formula": "PtGeSe", "space_group": "P2_13", "property": "band gap", "method": {"name": "HSE06, without phonons or spin–orbit coupling, but for the values that name the coupling", "program": "dft", "known_error": "In our tests on nine compounds of Pd, Pt or Ir without moments, none an oxide, fluoride or chloride, HSE06 missed the measured gap by 0.3 eV on average, either way."}, "notes": ["HSE06's band edges were sought on its k-mesh, at points where the ground state's bands lie at or near their edges, and where its own levels pointed to a narrower gap. So a place that symmetry doesn't fix is usually taken from those bands, and is only rough.", "The change that spin–orbit coupling makes to the gap is from HSE06 made self-consistent with it.", "Coordinates of k are in the reciprocal axes of the conventional cell."], "caution": "The crystal's structure or ground state is in some doubt; see the notes after the results.", "structure": {"cell": {"a": 6.061}, "sites": [["Pt", "4a", 0.0082, 0.0082, 0.0082], ["Ge", "4a", 0.6169, 0.6169, 0.6169], ["Se", "4a", 0.3818, 0.3818, 0.3818]], "relaxed_in": "r²SCAN", "starting_structure": "a guess, made by putting other elements into another crystal's structure, and relaxing or resizing it with learned potentials"}, "values": {"band_gap_eV": 1.1, "gap_type": "indirect", "valence_top_at": "near k = (0.39, 0, 0.35)", "conduction_bottom_at": "near k = (0.44, 0.44, 0.44)", "least_direct_gap_eV": 1.56, "least_direct_gap_at": "near k = (0.32, 0, 0.26)", "band_gap_with_spin_orbit_eV": 1.11, "least_direct_gap_with_spin_orbit_eV": 1.55}, "ground_state": {"method": "r²SCAN", "program": "dft", "energy_above_hull_meV_per_atom": 22, "band_gap_eV": 0.81, "band_gap_with_spin_orbit_eV": 0.81, "magnetic_order": "none"}, "notes_on_the_results": {"notes": ["The remaining notes are on the crystal's structure and ground state.", "The crystal lies 22 meV per atom above another structure of this formula, a measured one (COD 2106920) in space group Pca2_1."]}, "run_times": {"this_property": ["HSE06 single point with band energies, 2 runs (12 atoms): 20 s (3×3×3 k-mesh, bands at 3 k-points) and 67 s (5×5×5 k-mesh, bands at 8 k-points) on 16 vCPUs (AMD EPYC).", "HSE06 single point (12 atoms, 5×5×5 k-mesh): 36 s on 16 vCPUs (AMD EPYC).", "HSE06+SOC single point with band energies (12 atoms, 3×3×3 k-mesh, bands at 3 k-points): 2.4 min on 32 vCPUs (AMD EPYC).", "Together these used 1.8 vCPU-hours."]}}